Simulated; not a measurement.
{"formula": "Na4In3GaO8", "space_group": "R-3m", "property": "orbital make-up of the electronic states", "method": {"name": "r²SCAN, with Löwdin's projections of the states", "program": "our DFT code", "known_error": "In our tests on 61 crystals, our DFT code and VASP agreed within 0.05 eV on a centre and 1 point on a share nine times in ten, but another choice of orbitals often changes a share by 10 to 60% of itself, and typically moves a centre by 0.1 eV, or by 0.3 for an early metal's d and 0.7 for a metal's p."}, "notes": ["Our DFT code projects the states on free atoms' orbitals, made orthogonal by Löwdin's method, and our own script averages over energy, so counts and shares are approximate.", "A shell's centre is the mean energy of the middle 80% of its filled states, over all its element's atoms, and its marks are the means around their 10% and 90% points. Its count includes its share of the bonds, so a formally empty shell has one too.", "What a shell has below the lowest energy that is counted, as in the 2s bands of N, O and F, is left out, so its count can be short.", "Energies are from the valence-band top, and states are counted down to −12 eV, or −17 for In 5s and Ga 4s. A shell may have gaps between its marks, so its centre is a mean and needn't be a level. Weight in a distant band can pull a mark far out, and the centre too.", "The shares of the highest filled and the lowest empty state are means over any states that are degenerate with them. Those within 0.3 eV can differ, since a flatter band nearby can outweigh that state.", "These states are calculated without spin–orbit coupling, which would split In 5p.", "The remaining notes are on the crystal's structure and ground state.", "The gap in r²SCAN is typically 20 to 30% too narrow, by our tests."], "caution": "Some of these results are doubtful; see the notes after them.", "structure": {"cell": {"a": 6.359, "c": 16.231}, "sites": [["Na", "3a", 0, 0, 0], ["Na", "9e", 0.5, 0, 0], ["In", "9d", 0.5, 0, 0.5], ["Ga", "3b", 0, 0, 0.5], ["O", "6c", 0, 0, 0.2388], ["O", "18h", 0.1579, 0.8421, 0.5692]], "relaxed_in": "r²SCAN", "starting_structure": "a calculated one from the Alexandria database"}, "values": {"filled_shells": {"In 5s": {"electrons_per_atom": 0.6, "centre_eV": -4.24, "lower_mark_eV": -4.7, "upper_mark_eV": -3.4}, "In 5p": {"electrons_per_atom": 0.8, "centre_eV": -2.58, "lower_mark_eV": -3.8, "upper_mark_eV": -1.2}, "Ga 4s": {"electrons_per_atom": 0.6, "centre_eV": -4.82, "lower_mark_eV": -5.0, "upper_mark_eV": -4.0}, "Ga 4p": {"electrons_per_atom": 0.8, "centre_eV": -2.76, "lower_mark_eV": -3.8, "upper_mark_eV": -1.5}, "O 2p": {"electrons_per_atom": 5.1, "centre_eV": -1.59, "lower_mark_eV": -4.0, "upper_mark_eV": -0.2}}, "shares_within_0.3_eV_of_the_valence_band_top_percent": {"O 2p": 95, "the rest": 4}, "shares_within_0.3_eV_of_the_conduction_band_bottom_percent": {"In 5s": 16, "O 2p": 12, "Ga 4s": 5, "In 5p": 1, "the rest": 66}, "shares_of_the_highest_filled_state_percent": {"O 2p": 96, "the rest": 4}, "shares_of_the_lowest_empty_state_percent": {"In 5s": 16, "O 2p": 8, "Ga 4s": 5, "the rest": 71}}, "ground_state": {"method": "r²SCAN", "program": "our DFT code", "energy_above_hull_meV_per_atom": 28, "magnetic_order": "none"}, "notes_on_the_results": {"notes": ["The rest of the states lies in shells that aren't named, such as most elements' outer s, or in no orbital, as between the atoms. At the conduction-band bottom it is so large that the named shells are a poor description. Most metals' empty p shells aren't projected on, so their neighbours' counts and shares take in part of that weight."]}, "run_times": {"this_property": ["Our DFT code, r²SCAN single point with density of states (16 atoms, 5×5×5 k-mesh, 11×11×11 k-mesh for the density of states): 17 s on 16 vCPUs (Intel Xeon)."]}}